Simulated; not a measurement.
{"formula": "BaAg2GeSeS3", "space_group": "P1", "property": "phonon spectrum", "method": {"name": "harmonic phonons by finite displacements in r²SCAN+rVV10", "program": "The DFT code for the forces and phonopy 4.13 for the dynamical matrices, with our own scripts for the force constants, their interpolation and the sums", "known_error": "In our tests of r²SCAN on insulators without moments, the highest optical frequency at Γ, without any longitudinal shift, was typically 1.3% from the measured one (91 crystals) and the entropy at 298 K 1.2% (62), with nine in ten within about 6 and 4%, but one soft polar mode was 30% too low. Those tests had phonopy's usual interpolation, and not this one, which hasn't been tested against measurement. It's least sure for the softest sound waves, which it can make too stiff or too soft, and so for the displacements, above all in layers, chains or molecules."}, "notes": ["The force constants are from frozen waves at 8 distinct wavevectors, on a superlattice that is at least 12 Å across.", "The LO–TO splitting is from Born charges and ε∞ found by perturbation theory with r²SCAN.", "The optical frequencies at Γ are without the shift of the longitudinal modes.", "The sums over the modes are given whether or not the crystal survives to each temperature, and leave out anharmonicity and thermal expansion.", "An instability between the calculated wavevectors could be missed, as could a weak one to a uniform strain.", "The Debye temperature is that of a Debye spectrum with the same mean frequency, and can lie far from the usual one, which rests on the sound waves.", "Wavevectors q are in the reciprocal axes of the conventional cell.", "The remaining notes are on the crystal's structure and ground state.", "r²SCAN+rVV10 puts Cu's and Ag's filled d levels too high, so such a compound's gap is typically 0.6 to 1.1 eV too narrow, and can close."], "structure": {"cell": {"a": 6.277, "b": 6.322, "c": 6.339, "alpha": 112.53, "beta": 114.52, "gamma": 100.87}, "sites": [["Ag", "1a", 0, 0, 0], ["Ag", "1a", 0.4023, 0.3737, 0.0019], ["Ba", "1a", 0.2057, 0.6828, 0.5144], ["Ge", "1a", 0.6871, 0.1674, 0.4903], ["Se", "1a", 0.0421, 0.5291, 0.8887], ["S", "1a", 0.3405, 0.1977, 0.4896], ["S", "1a", 0.669, 0.1493, 0.1257], ["S", "1a", 0.7282, 0.8301, 0.5014]], "relaxed_in": "r²SCAN+rVV10", "starting_structure": "a calculated one from the Open Quantum Materials Database"}, "values": {"has_imaginary_modes": false, "highest_frequency_cm-1": 407, "optical_frequencies_at_gamma_cm-1": [43, 46, 52, 53, 60, 78, 97, 111, 128, 143, 163, 165, 176, 202, 220, 248, 262, 264, 364, 380, 387], "highest_longitudinal_frequency_at_gamma_cm-1": 407, "frequencies_at_zone_boundary_cm-1": {"q = (1/2, 1/2, 0)": [32, 38, 40, 45, 50, 52, 75, 76, 86, 92, 116, 122, 130, 151, 168, 182, 205, 226, 243, 263, 270, 368, 387, 389], "q = (1/2, 1/2, 1/2)": [32, 37, 44, 55, 58, 71, 76, 77, 85, 110, 116, 125, 133, 140, 162, 177, 201, 218, 251, 271, 277, 368, 387, 391], "q = (0, 1/2, 0)": [34, 44, 46, 48, 54, 61, 62, 67, 94, 98, 102, 127, 138, 157, 163, 179, 204, 223, 244, 265, 279, 367, 382, 392], "q = (1/2, 0, 1/2)": [35, 43, 46, 46, 58, 63, 66, 68, 89, 102, 110, 115, 140, 157, 164, 173, 202, 219, 252, 262, 272, 367, 385, 395], "q = (0, 1/2, 1/2)": [35, 41, 44, 52, 54, 60, 76, 80, 83, 98, 99, 117, 131, 149, 170, 181, 205, 230, 240, 265, 270, 368, 386, 393], "q = (0, 0, 1/2)": [37, 40, 41, 45, 52, 53, 74, 79, 88, 98, 111, 118, 129, 148, 173, 186, 200, 226, 240, 265, 277, 367, 386, 388], "q = (1/2, 0, 0)": [37, 41, 45, 51, 53, 57, 76, 80, 86, 93, 100, 124, 129, 147, 170, 187, 206, 223, 243, 265, 280, 367, 382, 392]}, "dispersion_cm-1": {"(ζ, 0, 0)": {"ζ = 0": [0, 0, 0, 43, 47, 52, 54, 61, 78, 98, 116, 130, 143, 164, 169, 176, 207, 222, 253, 263, 274, 368, 380, 396], "ζ = 1/8*": [16, 17, 30, 44, 47, 51, 57, 61, 78, 96, 114, 129, 141, 159, 170, 178, 207, 221, 252, 264, 275, 368, 380, 395], "ζ = 1/4*": [27, 31, 46, 46, 49, 60, 64, 66, 76, 95, 109, 127, 135, 152, 170, 182, 208, 221, 249, 265, 276, 368, 381, 394], "ζ = 3/8*": [35, 38, 46, 48, 53, 62, 71, 73, 83, 95, 102, 124, 131, 149, 170, 186, 207, 223, 244, 265, 279, 367, 382, 393], "ζ = 1/2": [37, 41, 45, 51, 53, 57, 76, 80, 86, 93, 100, 124, 129, 147, 170, 187, 206, 223, 243, 265, 280, 367, 382, 392]}, "(0, ζ, 0)": {"ζ = 0": [0, 0, 0, 43, 47, 51, 54, 60, 86, 102, 113, 128, 145, 164, 166, 178, 209, 222, 252, 262, 273, 368, 381, 395], "ζ = 1/8*": [14, 17, 26, 44, 47, 52, 55, 60, 84, 102, 111, 128, 145, 163, 165, 178, 208, 222, 251, 262, 274, 368, 381, 394], "ζ = 1/4*": [26, 31, 40, 46, 49, 54, 59, 66, 81, 101, 107, 129, 143, 160, 164, 178, 206, 222, 248, 263, 277, 368, 381, 393], "ζ = 3/8*": [33, 40, 44, 48, 52, 56, 62, 72, 86, 98, 105, 128, 140, 158, 164, 179, 204, 223, 245, 264, 278, 367, 382, 392], "ζ = 1/2": [34, 44, 46, 48, 54, 61, 62, 67, 94, 98, 102, 127, 138, 157, 163, 179, 204, 223, 244, 265, 279, 367, 382, 392]}, "(0, 0, ζ)": {"ζ = 0": [0, 0, 0, 43, 47, 52, 54, 61, 83, 98, 111, 134, 144, 165, 166, 176, 202, 220, 259, 262, 273, 367, 387, 390], "ζ = 1/8*": [16, 17, 33, 45, 48, 51, 57, 63, 82, 97, 111, 131, 141, 158, 170, 178, 202, 221, 256, 262, 275, 367, 387, 390], "ζ = 1/4*": [29, 32, 43, 48, 50, 54, 68, 72, 78, 94, 110, 125, 135, 151, 172, 181, 203, 222, 250, 263, 276, 367, 387, 388], "ζ = 3/8*": [37, 39, 42, 45, 50, 53, 74, 79, 84, 95, 109, 121, 130, 148, 173, 185, 201, 224, 244, 265, 277, 367, 386, 388], "ζ = 1/2": [37, 40, 41, 45, 52, 53, 74, 79, 88, 98, 111, 118, 129, 148, 173, 186, 200, 226, 240, 265, 277, 367, 386, 388]}}, "density_of_states": {"bin_width_cm-1": 25, "percent_of_modes": [0, 16, 15, 10, 8, 7, 7, 4, 7, 4, 7, 2, 0, 0, 4, 8, 0]}, "mean_frequency_cm-1": 159, "mean_frequency_by_element_cm-1": {"Ag": 72, "Ba": 82, "Ge": 209, "Se": 143, "S": 232}, "debye_temperature_of_the_mean_frequency_K": 306, "widest_gap_cm-1": 82, "branch_groups": [{"branches": 16, "range_cm-1": [0, 187], "kinetic_energy_percent": {"Ag": 35, "S": 21, "Ba": 19, "Se": 15}}, {"branches": 2, "range_cm-1": [198, 230], "kinetic_energy_percent": {"S": 78}}, {"branches": 3, "range_cm-1": [239, 282], "kinetic_energy_percent": {"S": 59, "Ge": 16, "Se": 15, "Ag": 10}}, {"branches": 1, "range_cm-1": [364, 372], "kinetic_energy_percent": {"S": 86, "Ge": 13}}, {"branches": 2, "range_cm-1": [380, 407], "kinetic_energy_percent": {"S": 68, "Ge": 32}}], "zero_point_energy_meV_per_atom": 29.6, "vibrational_free_energy_meV_per_atom": {"50 K": 28, "100 K": 22, "200 K": -3, "298 K": -38, "600 K": -189, "1000 K": -449}, "vibrational_entropy_J_per_K_mol_atoms": {"50 K": 7.3, "100 K": 16.5, "200 K": 30.0, "298 K": 39.0, "600 K": 55.8, "1000 K": 68.4}, "isochoric_heat_capacity_J_per_K_mol_atoms": {"50 K": 10.2, "100 K": 16.6, "200 K": 21.7, "298 K": 23.3, "600 K": 24.5, "1000 K": 24.8}, "isochoric_specific_heat_at_298_K_J_per_g_K": 0.31, "mean_on_site_force_constant_N_per_m": {"Ag": 52, "Ba": 63, "Ge": 250, "Se": 118, "S": 121}, "rms_displacement_along_one_axis_at_298_K_Å": {"Ag": 0.169, "Ba": 0.114, "Ge": 0.099, "Se": 0.112, "S": 0.114}, "rms_displacement_along_one_axis_at_0_K_Å": {"Ag": 0.055, "Ba": 0.042, "Ge": 0.042, "Se": 0.045, "S": 0.055}, "rms_displacement_by_axis_at_298_K_Å": {"Ag": {"a": 0.167, "b": 0.168, "c": 0.179}, "Ba": {"a": 0.115, "b": 0.114, "c": 0.108}, "Ge": {"a": 0.099, "b": 0.099, "c": 0.099}, "Se": {"a": 0.125, "b": 0.113, "c": 0.111}, "S": {"a": 0.11, "b": 0.115, "c": 0.113}}}, "ground_state": {"method": "r²SCAN+rVV10", "program": "dft", "energy_above_hull_meV_per_atom": 2, "magnetic_order": "none"}, "notes_on_the_results": {"notes": ["For the interpolation, each force constant, apart from the dipoles' part, which is summed by Ewald's method, is shared among its pair's periodic images, with weights that fall as the seventh power of their distance, and the shares are then adjusted to meet Born and Huang's conditions of rotational invariance and zero stress. That leaves the modes at the superlattice's own wavevectors as they were calculated.", "The zone's boundary is listed only where a wave doubles the cell. The softest mode there has 74% of its kinetic energy on Ag and 12% on Se. Ag moves furthest.", "The dispersion's lines are in the reciprocal axes of the conventional cell, and run from Γ up to the wave that doubles the primitive cell. A point with * is interpolated, which is least sure for the lowest branches, and can make a real mode imaginary, or an imaginary one real. At ζ = 0 the longitudinal modes have their shift for that direction."]}, "run_times": {"this_property": ["r²SCAN+rVV10 single point, 226 runs: from 17 s (8 atoms, 384 k-points) to 64 s (16 atoms, 192 k-points) on 16 vCPUs, summing to 2.0 h.", "r²SCAN DFPT permittivity and Born charges with their ground state (8 atoms, 5×5×5 k-mesh, further k-points of its own for the field's response): 56 s on 16 vCPUs (AMD EPYC).", "phonopy, phonon spectrum and thermal properties from given force constants (8 atoms): 3 s on 4 vCPUs (Intel Xeon).", "phonopy, phonon spectrum and thermal properties from given force constants (8 atoms): 22 s on 1 vCPU (Intel Xeon).", "phonopy, phonon density of states from given force constants (8 atoms): 9 s on 1 vCPU (Intel Xeon).", "phonopy, phonon dispersion from given force constants (8 atoms): 1 s on 1 vCPU (Intel Xeon).", "Together these used 32 vCPU-hours."]}}